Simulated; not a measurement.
{"formula": "Ca2Al2O5", "space_group": "Fmmm", "property": "spin–orbit splittings at the band edges", "method": {"name": "r²SCAN with spin–orbit coupling", "program": "dft", "known_error": "In our tests on 11 semiconductors with no atom heavier than tellurium, r²SCAN's split-off energies were typically 5% under the measured ones (in Carrier and Wei, arXiv:cond-mat/0403409), while its gaps are usually too narrow, and its spin splittings have had only one test against measurement (Sakano et al., arXiv:1205.3005)."}, "notes": ["The bands, and so the gap, were made self-consistent with spin–orbit coupling, with no atom moved.", "The crystal has an inversion, which with time reversal keeps every level twofold, so no band's spins are split.", "The remaining notes are on the crystal's structure and ground state.", "The crystal lies 28 meV per atom above another structure of this formula, a measured one (COD 9002389) in space group Ima2.", "The gap in r²SCAN is typically 20 to 30% too narrow, by our tests."], "values": {"r²SCAN_gap_without_the_coupling_eV": 4.18, "r²SCAN_gap_with_the_coupling_eV": 4.18, "valence_top_at": "Γ", "conduction_bottom_at": "Γ", "valence_spin_splitting_meV": 0, "valence_spin_splitting_coefficient_α_eV_Å": 0, "conduction_spin_splitting_meV": 0, "conduction_spin_splitting_coefficient_α_eV_Å": 0}, "structure": {"cell": {"a": 7.439, "b": 7.616, "c": 14.447}, "sites": [["Ca", "16m", 0, 0.227, 0.1437], ["Al", "8d", 0.25, 0, 0.25], ["Al", "8g", 0.3232, 0, 0], ["O", "8f", 0.25, 0.25, 0.25], ["O", "8h", 0, 0.3356, 0], ["O", "8i", 0, 0, 0.2619], ["O", "16n", 0.2185, 0, 0.1082]], "relaxed_in": "r²SCAN", "starting_structure": "a calculated one from the Alexandria database"}, "ground_state": {"method": "r²SCAN", "program": "dft", "energy_above_hull_meV_per_atom": 28, "magnetic_order": "none"}, "notes_on_the_results": {"notes": ["Without the coupling, neither edge is a threefold level that lies clear of the other bands, so no split-off energy is given."]}, "run_times": {"this_property": ["r²SCAN+SOC single point with band energies (18 atoms, 45 k-points, with a search for the band edges over many further k-points): 16 s on 16 vCPUs (AMD EPYC)."]}}